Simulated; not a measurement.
{"formula": "Ni5SiB", "space_group": "P4/mmm", "property": "Bader charges", "method": {"name": "r²SCAN, with Bader's analysis of the density", "program": "our DFT code", "known_error": "In our tests on over 100 crystals, our DFT code's and VASP's mean charges of an element differed by 0.01 e in the median, and by about 0.3 e at most, in perchlorates, where our DFT code's match a calculation with all the electrons."}, "notes": ["Sites are numbered by element in the order of the structure's list, and are given only where an element's atoms differ by 0.05 e or more.", "A Bader charge is not an oxidation state: in a salt it's usually smaller, and in an alloy it also counts how the atoms share the space.", "Our own script averages the atoms' charges, and gives any maximum of the density on a bond between two like atoms of a non-metal or metalloid to those atoms.", "Electrons between the atoms, as in an electride, count as an atom's unless the density has a maximum there."], "caution": "The crystal's structure or ground state is in some doubt; see the notes after the results.", "values": {"mean_charges_e": {"Ni": -0.04, "Si": 0.5, "B": -0.28}, "charges_of_unlike_sites_e": {"Ni1": -0.16, "Ni2": -0.01}, "mean_basin_volumes_Å3": {"Ni": 10.3, "Si": 10.5, "B": 7.5}}, "structure": {"cell": {"a": 3.43, "c": 5.902}, "sites": [["Ni", "1a", 0, 0, 0], ["Ni", "4i", 0, 0.5, 0.2968], ["Si", "1c", 0.5, 0.5, 0], ["B", "1b", 0, 0, 0.5]], "relaxed_in": "r²SCAN", "starting_structure": "a calculated one from the Alexandria database"}, "ground_state": {"method": "r²SCAN", "program": "our DFT code", "energy_above_hull_meV_per_atom": 30, "magnetic_order": "ferromagnetic", "kind_of_order_is_decided_in_this_method": false}, "notes_on_the_results": {"notes": ["The remaining notes are on the crystal's structure and ground state.", "The magnetic order is undecided, since the lowest states are too close to rank with confidence. DFT often gives a metal weak moments that the real one lacks, so this one's may not be real."]}, "run_times": {"this_property": ["Our DFT code, r²SCAN single point with Bader charges (7 atoms, 1,176 k-points, spin-polarised): 79 s on 4 vCPUs (AMD EPYC)."]}}